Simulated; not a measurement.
{"formula": "Rb2NbF7", "space_group": "C2/c", "property": "refractive index and optical absorption", "method": {"name": "r²SCAN by independent particles, moved to HSE06's gap, without excitons, local fields, phonons or spin–orbit coupling", "program": "dft", "known_error": "In our tests on 54 crystals with direct gaps over 1.2 eV, it missed the refractive index measured below the gap by 3% on average, while Abbe numbers were about a quarter too high, and absorption near the edge was often only half the measured."}, "notes": ["The onsets share the error of HSE06's gap. We have no test on such crystals, and in our tests on other compounds of early transition metals HSE06 was usually wider than the measured gap, mostly an edge of absorption, by 0.4 to 1.0 eV.", "Coordinates of k are in the reciprocal axes of the conventional cell.", "The remaining notes are on the crystal's structure and ground state.", "The gap of a halide in r²SCAN is typically 25 to 35% too narrow, by our tests."], "caution": "The crystal's structure or ground state is in some doubt; see the notes after the results.", "structure": {"cell": {"a": 14.146, "b": 6.892, "c": 9.23, "beta": 130.41}, "sites": [["Rb", "8f", 0.1756, 0.0403, 0.2545], ["Nb", "4e", 0, 0.5737, 0.25], ["F", "4e", 0, 0.8673, 0.25], ["F", "8f", 0.077, 0.3612, 0.0106], ["F", "8f", 0.106, 0.3456, 0.3897], ["F", "8f", 0.153, 0.3621, 0.7987]], "relaxed_in": "r²SCAN", "starting_structure": "a calculated one from the Alexandria database"}, "values": {"refractive_index_at_long_wavelengths": 1.5, "electronic_permittivity": 2.26, "refractive_index_at_589_nm": 1.52, "refractive_index_at_589_nm_by_polarisation": {"at 16° from c": 1.5, "along b": 1.52, "at 56° from a": 1.53}, "birefringence_at_long_wavelengths": 0.028, "birefringence_at_589_nm": 0.029, "abbe_number": 67, "onset_of_direct_absorption_at_1_per_μm_eV": 6.93, "onset_above_band_gap_eV": 0.08, "onset_of_direct_absorption_at_10_per_μm_eV": 7.69, "direct_absorption_at_589_nm_per_μm": 0, "efficiency_of_an_ideal_solar_cell_0.5_μm_thick_by_direct_absorption_percent": 0.0}, "ground_state": {"method": "r²SCAN", "program": "dft", "energy_above_hull_meV_per_atom": 25, "magnetic_order": "none"}, "notes_on_the_results": {"notes": ["Every transition is moved up by 1.52 eV, which makes the least direct gap 6.87 eV, as in HSE06. That is also its band gap, to within 0.02 eV.", "The transition across r²SCAN's least direct gap, at a point near k = (0, 0.54, 0), is weak: its Kane energy 2|p|²/m is 0.01 eV, as a mean over polarisations. That is summed over the 2 transitions within about 0.03 eV of the lowest. The first transition at that point whose mean Kane energy is 1 eV or more lies 1.20 eV higher.", "Some polarisation reaches 1 per μm at 6.87 eV, and each has done so by 7.12 eV. But they don't all reach it at once until 7.53 eV.", "Up to 14 eV, the mean ε₂, smoothed by 0.1 eV, has peaks of 2.7 at 8.3 eV, 1.4 at 9.0 eV, 3.6 at 11.0 eV and 2.5 at 12.3 eV.", "The remaining notes are on the crystal's structure and ground state.", "The crystal's relaxation moved far from the starting structure.", "The crystal lies 25 meV per atom above another structure of this formula, one built by analogy with a form of K₂NbF₇, in space group P2_1/c."]}, "run_times": {"this_property": ["HSE06 single point with band energies (20 atoms, 18 k-points, bands at 7 k-points): 21 s on 16 vCPUs (AMD EPYC).", "r²SCAN single point with independent-particle optics (20 atoms, 45 k-points, 159 bands, k·p interpolation between the k-points): 1.7 min on 4 vCPUs (AMD EPYC).", "r²SCAN single point with independent-particle optics (20 atoms, 45 k-points, 1 k-point for the optics, 52 empty bands): 26 s on 4 vCPUs (AMD EPYC).", "Together these used 14 vCPU-minutes."]}}